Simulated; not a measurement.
{"formula": "DyPt2Ge2", "space_group": "P4/nmm", "property": "shifts of the vibrations at Γ with pressure", "method": {"name": "harmonic modes at Γ, from force constants by perturbation theory in r²SCAN, in cells with 2% less and more volume, with the shape and atoms relaxed", "program": "Our DFT code, with our own scripts for the modes and their slopes", "known_error": "In our only test on a metal, Sb, the slope was nearly twice the measured one, while in 14 insulators without moments, half of 62 measured slopes, all under 10 cm⁻¹ per GPa, were met within 0.4."}, "notes": ["A Grüneisen parameter is −d ln ν/d ln V, and a slope is that times the frequency over the bulk modulus, both at zero pressure and 0 K.", "Under 50 cm⁻¹ neither a Grüneisen parameter nor a slope counts as a value, since a small error in the forces can change them much.", "In our tests, two codes' Grüneisen parameters differed by up to 0.15 for lines above 170 cm⁻¹, and mostly by up to 0.4 for those from 90 to 150, and none under 90 was compared. For a line near 90 cm⁻¹ that pressure softens fast, they were −5.9 and −4.4.", "In our tests on 20 non-magnetic metals in r²SCAN, 1.5 times the k-points along each axis changed the highest line's Grüneisen parameter by 3% or less in 18, and by 10 and 14% in the other two.", "The k-points can move a metal's low modes far: in our tests a denser mesh raised one by half in one metal, and made a large imaginary one real in another.", "Wavevectors q are in the reciprocal axes of the conventional cell.", "Our tests of these vibrations against measurement had no crystal with a partly filled 4f shell in the core.", "The values leave out spin–orbit coupling.", "The remaining notes are on the crystal's structure and ground state.", "Dy is calculated as trivalent, with its 4f electrons held in the core, so their moment and levels are left out. Its PAW file is pslibrary's, regenerated with an added f projector that was set by agreement with VASP.", "The ground state's values with spin–orbit coupling are our DFT code's without it, plus the changes that VASP finds in r²SCAN, since our DFT code can't add it with our PAW files that hold 4f electrons in the core."], "caution": "Some of these results are doubtful; see the notes after them.", "values": {"highest_mode_slope_cm-1_per_GPa": 4.2, "highest_mode_gruneisen_parameter": 2.34, "least_gruneisen_parameter_of_modes_from_50_cm-1": 1.6, "modes": [{"frequency_cm-1": 35, "symmetry": "Eg", "allowed_in": "Raman", "gruneisen_parameter": null, "slope_cm-1_per_GPa": null, "kinetic_energy_and_motion": "Pt 72%, Ge 22%"}, {"frequency_cm-1": 49, "symmetry": "Eu", "allowed_in": "infrared", "gruneisen_parameter": null, "slope_cm-1_per_GPa": null, "kinetic_energy_and_motion": "Pt 78%, Ge 22%"}, {"frequency_cm-1": 62, "symmetry": "Eg", "allowed_in": "Raman", "gruneisen_parameter": 1.8, "slope_cm-1_per_GPa": 0.8, "kinetic_energy_and_motion": "Pt 78%, Ge 18%"}, {"frequency_cm-1": 62, "symmetry": "B1g", "allowed_in": "Raman", "gruneisen_parameter": 3.0, "slope_cm-1_per_GPa": 1.3, "kinetic_energy_and_motion": "Pt 100%"}, {"frequency_cm-1": 74, "symmetry": "A1g", "allowed_in": "Raman", "gruneisen_parameter": 3.4, "slope_cm-1_per_GPa": 1.7, "kinetic_energy_and_motion": "Dy 100%"}, {"frequency_cm-1": 74, "symmetry": "Eg", "allowed_in": "Raman", "gruneisen_parameter": 3.4, "slope_cm-1_per_GPa": 1.7, "kinetic_energy_and_motion": "Dy 90%"}, {"frequency_cm-1": 84, "symmetry": "Eu", "allowed_in": "infrared", "gruneisen_parameter": 3.6, "slope_cm-1_per_GPa": 2.1, "kinetic_energy_and_motion": "Dy 75%, Pt 22%"}, {"frequency_cm-1": 86, "symmetry": "A2u", "allowed_in": "infrared", "gruneisen_parameter": 2.9, "slope_cm-1_per_GPa": 1.7, "kinetic_energy_and_motion": "Dy 75%, Pt 21%"}, {"frequency_cm-1": 112, "symmetry": "A2u", "allowed_in": "infrared", "gruneisen_parameter": 1.9, "slope_cm-1_per_GPa": 1.4, "kinetic_energy_and_motion": "Pt 87%"}, {"frequency_cm-1": 113, "symmetry": "A1g", "allowed_in": "Raman", "gruneisen_parameter": 1.6, "slope_cm-1_per_GPa": 1.2, "kinetic_energy_and_motion": "Pt 89%"}, {"frequency_cm-1": 153, "symmetry": "B1g", "allowed_in": "Raman", "gruneisen_parameter": 2.4, "slope_cm-1_per_GPa": 2.5, "kinetic_energy_and_motion": "Ge 100%"}, {"frequency_cm-1": 185, "symmetry": "Eu", "allowed_in": "infrared", "gruneisen_parameter": 1.81, "slope_cm-1_per_GPa": 2.3, "kinetic_energy_and_motion": "Ge 80%, Pt 19%; stretches Pt–Ge"}, {"frequency_cm-1": 197, "symmetry": "Eg", "allowed_in": "Raman", "gruneisen_parameter": 1.71, "slope_cm-1_per_GPa": 2.3, "kinetic_energy_and_motion": "Ge 78%, Pt 22%; stretches Pt–Ge"}, {"frequency_cm-1": 204, "symmetry": "Eu", "allowed_in": "infrared", "gruneisen_parameter": 2.13, "slope_cm-1_per_GPa": 3.0, "kinetic_energy_and_motion": "Ge 74%, Pt 26%; stretches Pt–Ge"}, {"frequency_cm-1": 209, "symmetry": "A2u", "allowed_in": "infrared", "gruneisen_parameter": 1.72, "slope_cm-1_per_GPa": 2.5, "kinetic_energy_and_motion": "Ge 79%, Pt 20%; stretches Pt–Ge"}, {"frequency_cm-1": 241, "symmetry": "Eg", "allowed_in": "Raman", "gruneisen_parameter": 2.07, "slope_cm-1_per_GPa": 3.4, "kinetic_energy_and_motion": "Ge 82%, Pt 18%; stretches Pt–Ge"}, {"frequency_cm-1": 257, "symmetry": "A2u", "allowed_in": "infrared", "gruneisen_parameter": 2.2, "slope_cm-1_per_GPa": 3.9, "kinetic_energy_and_motion": "Ge 85%, Pt 15%; stretches Pt–Ge"}, {"frequency_cm-1": 260, "symmetry": "A1g", "allowed_in": "Raman", "gruneisen_parameter": 2.34, "slope_cm-1_per_GPa": 4.2, "kinetic_energy_and_motion": "Ge 88%; stretches Pt–Ge"}], "bulk_modulus_GPa": 146, "percent_change_of_axes_for_1_percent_of_volume": {"a": 0.43, "c": 0.14}}, "structure": {"origin_choice": 2, "cell": {"a": 4.274, "c": 10.042}, "sites": [["Dy", "2c", 0.25, 0.25, 0.2485], ["Pt", "2a", 0.75, 0.25, 0], ["Pt", "2c", 0.25, 0.25, 0.6267], ["Ge", "2b", 0.75, 0.25, 0.5], ["Ge", "2c", 0.25, 0.25, 0.8669]], "relaxed_in": "r²SCAN", "starting_structure": "a calculated one from the Open Quantum Materials Database"}, "ground_state": {"method": "r²SCAN", "program": "our DFT code", "energy_above_hull_meV_per_atom": 16, "magnetic_order_without_4f_moments": "none"}, "notes_on_the_results": {"notes": ["In frozen waves, with the same functional and other k-points, the mode nearest to the one at 153 cm⁻¹ lies at 163, so that frequency is doubtful.", "If it's really a metal, free electrons largely hide the infrared lines.", "Its harmonic spectrum, by frozen waves, has a mode of 40i cm⁻¹ at q = (1/4, 1/4, 1/4), so the crystal may distort at 0 K, and all of this is for the undistorted structure.", "The remaining notes are on the crystal's structure and ground state.", "The crystal lies 16 meV per atom above another structure of this formula, one built by analogy with a form of LaPt₂Ge₂, in space group P2_1/c."]}, "run_times": {"this_property": ["Our DFT code, r²SCAN relaxation in a fixed cell, 7 runs (10 atoms, 486 k-points): from 13 s (2 steps) to 71 s (4 steps) on 16 vCPUs (Intel Xeon), summing to 3.6 min.", "Our DFT code, r²SCAN DFPT Γ-point phonons with their ground state, 3 runs (10 atoms, 486 k-points): 12 to 14 min each on 16 vCPUs (Intel Xeon), summing to 38 min.", "Together these used 11 vCPU-hours."]}}